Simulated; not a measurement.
{"formula": "InO", "space_group": "I4/mmm", "property": "shifts of the vibrations at Γ with pressure", "method": {"name": "harmonic modes at Γ, from force constants by perturbation theory in r²SCAN, in cells with 2% less and more volume, with the shape and atoms relaxed", "program": "The DFT code, with our own scripts for the modes and their slopes", "known_error": "In our tests on 14 insulators without moments, half of 62 measured slopes, all under 10 cm⁻¹ per GPa, were met within 0.4, and nine in ten within 1.1."}, "notes": ["A Grüneisen parameter is −d ln ν/d ln V, and a slope is that times the frequency over the bulk modulus, both at zero pressure and 0 K.", "In our tests, two codes' Grüneisen parameters differed by up to 0.15 for lines above 170 cm⁻¹, and mostly by up to 0.4 for those from 90 to 150, and none under 90 was compared. For a line near 90 cm⁻¹ that pressure softens fast, they were −5.9 and −4.4.", "Polar modes are taken at their transverse frequencies.", "The remaining notes are on the crystal's structure and ground state.", "The gap of an oxide of Zn, Cd, In or tetravalent Sn in r²SCAN is often half the real one."], "values": {"highest_mode_slope_cm-1_per_GPa": 7.6, "highest_mode_gruneisen_parameter": 1.39, "least_gruneisen_parameter_of_modes_from_50_cm-1": 0.6, "modes": [{"frequency_cm-1": 136, "symmetry": "Eg", "allowed_in": "Raman", "gruneisen_parameter": 0.6, "slope_cm-1_per_GPa": 0.8, "kinetic_energy_and_motion": "In 99%"}, {"frequency_cm-1": 241, "symmetry": "A1g", "allowed_in": "Raman", "gruneisen_parameter": 1.64, "slope_cm-1_per_GPa": 4.1, "kinetic_energy_and_motion": "In 100%"}, {"frequency_cm-1": 299, "symmetry": "B1g", "allowed_in": "Raman", "gruneisen_parameter": 1.05, "slope_cm-1_per_GPa": 3.3, "kinetic_energy_and_motion": "O 100%"}, {"frequency_cm-1": 355, "symmetry": "A2u", "allowed_in": "infrared", "gruneisen_parameter": 1.56, "slope_cm-1_per_GPa": 5.7, "kinetic_energy_and_motion": "O 88%"}, {"frequency_cm-1": 362, "symmetry": "Eu", "allowed_in": "infrared", "gruneisen_parameter": 1.95, "slope_cm-1_per_GPa": 7.3, "kinetic_energy_and_motion": "O 88%; stretches In–O"}, {"frequency_cm-1": 529, "symmetry": "Eg", "allowed_in": "Raman", "gruneisen_parameter": 1.39, "slope_cm-1_per_GPa": 7.6, "kinetic_energy_and_motion": "O 99%; stretches In–O"}], "bulk_modulus_GPa": 96, "percent_change_of_axes_for_1_percent_of_volume": {"a": 0.34, "c": 0.32}}, "structure": {"cell": {"a": 3.914, "c": 9.507}, "sites": [["In", "4e", 0, 0, 0.1458], ["O", "4d", 0, 0.5, 0.25]], "relaxed_in": "r²SCAN", "starting_structure": "a calculated one from the Alexandria database"}, "ground_state": {"method": "r²SCAN", "program": "dft", "energy_above_hull_meV_per_atom": 0, "magnetic_order": "none"}, "notes_on_the_results": {"notes": ["A separate calculation of its harmonic spectrum, by frozen waves, found no imaginary mode at its own wavevectors."]}, "run_times": {"this_property": ["r²SCAN relaxation in a fixed cell, 5 runs (4 atoms, 512 k-points): from 6 s to 9 s (both of those: 2 steps) on 4 vCPUs (AMD EPYC), summing to 39 s.", "r²SCAN DFPT Γ-point phonons with their ground state, 3 runs (4 atoms, 288 k-points): 11 to 13 s each on 4 vCPUs (AMD EPYC), summing to 37 s.", "Together these used 5.1 vCPU-minutes."]}}